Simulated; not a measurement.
{"formula": "BaAlF5", "space_group": "P2_12_12_1", "property": "phonon spectrum", "method": {"name": "harmonic phonons by finite displacements in r²SCAN", "program": "The DFT code for the forces and phonopy 4.13 for the interpolation, with our own scripts for the force constants and sums", "known_error": "In our tests of r²SCAN on insulators without moments, the highest optical frequency at Γ, without any longitudinal shift, was typically 1.3% from the measured one (91 crystals) and the entropy at 298 K 1.2% (62), with nine in ten within about 6 and 4%, but one soft polar mode was 30% too low."}, "notes": ["The force constants are from frozen waves at 12 distinct wavevectors, on a superlattice that is at least 11 Å across.", "The LO–TO splitting is from Born charges and ε∞ found by perturbation theory with r²SCAN.", "The optical frequencies at Γ are without the shift of the longitudinal modes.", "The sums over the modes are given whether or not the crystal survives to each temperature, and leave out anharmonicity and thermal expansion.", "An instability between the calculated wavevectors could be missed, as could a weak one to a uniform strain.", "The Debye temperature is that of a Debye spectrum with the same mean frequency, and can lie far from the usual one, which rests on the sound waves.", "The dispersion's lines are in the reciprocal axes of the conventional cell, and run from Γ up to the wave that doubles the primitive cell. A point with * is interpolated, which is least sure for the lowest branches, and can make a real mode imaginary. At ζ = 0 the longitudinal modes have their shift for that direction.", "Wavevectors q are in the reciprocal axes of the conventional cell.", "The remaining notes are on the crystal's structure and ground state.", "The gap of a halide in r²SCAN is typically 25 to 35% too narrow, by our tests."], "values": {"has_imaginary_modes": false, "highest_frequency_cm-1": 734, "optical_frequencies_at_gamma_cm-1": [42, 54, 56, 66, 79, 79, 83, 87, 95, 110, 112, 112, 118, 118, 122, 128, 132, 132, 135, 137, 138, 139, 150, 163, 163, 180, 185, 199, 202, 207, 211, 230, 237, 243, 243, 256, 260, 272, 285, 292, 294, 306, 308, 332, 340, 343, 347, 347, 350, 358, 366, 368, 374, 375, 384, 390, 398, 412, 413, 416, 423, 425, 436, 437, 440, 492, 500, 541, 547, 547, 553, 558, 576, 587, 601, 615, 619, 652, 657, 658, 703], "highest_longitudinal_frequency_at_gamma_cm-1": 734, "frequencies_at_zone_boundary_cm-1": {"q = (0, 0, 1/2)": [27, 27, 30, 30, 60, 60, 74, 74, 76, 76, 88, 88, 109, 109, 112, 112, 120, 120, 133, 133, 134, 134, 142, 142, 150, 150, 167, 167, 191, 191, 200, 200, 212, 212, 233, 233, 247, 247, 259, 259, 280, 280, 291, 291, 308, 308, 336, 336, 345, 345, 348, 348, 365, 365, 371, 371, 382, 382, 400, 400, 414, 414, 421, 421, 438, 438, 438, 438, 496, 496, 543, 543, 552, 552, 575, 575, 604, 604, 618, 618, 657, 657, 704, 704], "q = (1/2, 1/2, 0)": [61, 61, 68, 68, 78, 78, 92, 92, 93, 93, 100, 100, 117, 117, 117, 117, 129, 129, 133, 133, 154, 154, 155, 155, 166, 166, 172, 172, 190, 190, 192, 192, 208, 208, 210, 210, 242, 242, 247, 247, 286, 286, 287, 287, 300, 300, 304, 304, 345, 345, 347, 347, 364, 364, 372, 372, 393, 393, 398, 398, 420, 420, 424, 424, 445, 445, 447, 447, 530, 530, 534, 534, 556, 556, 560, 560, 607, 607, 611, 611, 655, 655, 659, 659], "q = (1/2, 1/2, 1/2)": [64, 64, 64, 64, 85, 85, 85, 85, 98, 98, 98, 98, 115, 115, 115, 115, 132, 132, 132, 132, 154, 154, 154, 154, 170, 170, 170, 170, 191, 191, 191, 191, 209, 209, 209, 209, 245, 245, 245, 245, 286, 286, 286, 286, 302, 302, 302, 302, 346, 346, 346, 346, 369, 369, 369, 369, 395, 395, 395, 395, 423, 423, 423, 423, 446, 446, 446, 446, 532, 532, 532, 532, 558, 558, 558, 558, 609, 609, 609, 609, 657, 657, 657, 657], "q = (0, 1/2, 0)": [65, 65, 77, 77, 81, 81, 81, 81, 88, 88, 95, 95, 110, 110, 118, 118, 130, 130, 132, 132, 139, 139, 150, 150, 160, 160, 166, 166, 192, 192, 203, 203, 208, 208, 227, 227, 235, 235, 257, 257, 281, 281, 301, 301, 306, 306, 334, 334, 346, 346, 351, 351, 358, 358, 366, 366, 379, 379, 395, 395, 415, 415, 422, 422, 434, 434, 443, 443, 504, 504, 543, 543, 551, 551, 566, 566, 593, 593, 624, 624, 650, 650, 711, 711], "q = (0, 1/2, 1/2)": [65, 65, 73, 73, 79, 79, 84, 84, 90, 90, 93, 93, 110, 110, 119, 119, 133, 133, 137, 137, 141, 141, 144, 144, 160, 160, 163, 163, 193, 193, 204, 204, 208, 208, 226, 226, 235, 235, 257, 257, 281, 281, 303, 303, 306, 306, 334, 334, 344, 344, 351, 351, 359, 359, 366, 366, 384, 384, 389, 389, 418, 418, 422, 422, 434, 434, 441, 441, 506, 506, 544, 544, 548, 548, 566, 566, 593, 593, 622, 622, 650, 650, 712, 712], "q = (1/2, 0, 0)": [72, 72, 79, 79, 82, 82, 89, 89, 93, 93, 95, 95, 111, 111, 119, 119, 133, 133, 135, 135, 138, 138, 150, 150, 166, 166, 168, 168, 186, 186, 194, 194, 206, 206, 216, 216, 244, 244, 251, 251, 283, 283, 289, 289, 300, 300, 303, 303, 348, 348, 362, 362, 366, 366, 371, 371, 391, 391, 393, 393, 408, 408, 414, 414, 431, 431, 441, 441, 536, 536, 542, 542, 553, 553, 563, 563, 615, 615, 618, 618, 651, 651, 666, 666], "q = (1/2, 0, 1/2)": [73, 73, 75, 75, 86, 86, 89, 89, 94, 94, 94, 94, 113, 113, 117, 117, 131, 131, 136, 136, 140, 140, 147, 147, 166, 166, 168, 168, 190, 190, 192, 192, 210, 210, 212, 212, 246, 246, 249, 249, 284, 284, 288, 288, 301, 301, 301, 301, 355, 355, 356, 356, 368, 368, 368, 368, 392, 392, 392, 392, 411, 411, 411, 411, 434, 434, 438, 438, 538, 538, 540, 540, 556, 556, 560, 560, 616, 616, 617, 617, 652, 652, 665, 665]}, "dispersion_cm-1": {"(ζ, 0, 0)": {"ζ = 0": [0, 0, 0, 42, 54, 56, 66, 79, 83, 85, 95, 95, 110, 112, 112, 118, 120, 122, 128, 132, 132, 135, 137, 138, 149, 163, 163, 172, 180, 185, 199, 202, 207, 211, 230, 237, 243, 243, 257, 260, 272, 290, 292, 295, 306, 308, 332, 343, 347, 347, 349, 358, 366, 368, 374, 374, 375, 385, 390, 398, 412, 413, 416, 424, 425, 436, 437, 447, 492, 502, 541, 547, 553, 558, 576, 587, 601, 610, 615, 632, 652, 657, 673, 703], "ζ = 1/4": [42, 51, 56, 68, 70, 71, 71, 85, 89, 90, 95, 101, 107, 113, 114, 122, 126, 127, 130, 131, 139, 140, 141, 144, 150, 164, 167, 168, 182, 188, 198, 201, 209, 216, 218, 220, 242, 246, 250, 256, 276, 289, 291, 296, 300, 303, 323, 324, 340, 355, 355, 357, 364, 367, 372, 377, 378, 384, 391, 401, 409, 411, 415, 419, 426, 435, 438, 446, 507, 512, 540, 546, 553, 569, 583, 591, 592, 601, 619, 627, 651, 656, 671, 678], "ζ = 1/2": [72, 72, 79, 79, 82, 82, 89, 89, 93, 93, 95, 95, 111, 111, 119, 119, 133, 133, 135, 135, 138, 138, 150, 150, 166, 166, 168, 168, 186, 186, 194, 194, 206, 206, 216, 216, 244, 244, 251, 251, 283, 283, 289, 289, 300, 300, 303, 303, 348, 348, 362, 362, 366, 366, 371, 371, 391, 391, 393, 393, 408, 408, 414, 414, 431, 431, 441, 441, 536, 536, 542, 542, 553, 553, 563, 563, 615, 615, 618, 618, 651, 651, 666, 666]}, "(0, ζ, 0)": {"ζ = 0": [0, 0, 0, 42, 54, 56, 66, 79, 79, 84, 87, 96, 112, 112, 118, 118, 121, 122, 128, 132, 134, 137, 137, 139, 149, 160, 163, 164, 180, 199, 202, 207, 207, 217, 230, 237, 243, 246, 256, 260, 272, 285, 292, 294, 306, 308, 332, 340, 346, 347, 347, 350, 358, 366, 368, 374, 375, 384, 390, 403, 413, 416, 420, 423, 425, 436, 438, 440, 492, 500, 541, 547, 552, 553, 558, 578, 587, 615, 619, 652, 657, 658, 658, 734], "ζ = 1/4*": [36, 46, 57, 62, 66, 72, 74, 83, 88, 88, 91, 97, 107, 112, 116, 118, 123, 124, 129, 132, 135, 138, 141, 149, 154, 162, 165, 167, 183, 201, 203, 205, 209, 210, 229, 230, 239, 240, 256, 260, 276, 285, 297, 298, 305, 307, 333, 337, 344, 347, 349, 350, 357, 363, 365, 371, 377, 384, 387, 402, 415, 416, 420, 423, 430, 432, 441, 442, 499, 500, 541, 545, 551, 552, 561, 575, 589, 609, 621, 638, 642, 657, 686, 725], "ζ = 1/2": [65, 65, 77, 77, 81, 81, 81, 81, 88, 88, 95, 95, 110, 110, 118, 118, 130, 130, 132, 132, 139, 139, 150, 150, 160, 160, 166, 166, 192, 192, 203, 203, 208, 208, 227, 227, 235, 235, 257, 257, 281, 281, 301, 301, 306, 306, 334, 334, 346, 346, 351, 351, 358, 358, 366, 366, 379, 379, 395, 395, 415, 415, 422, 422, 434, 434, 443, 443, 504, 504, 543, 543, 551, 551, 566, 566, 593, 593, 624, 624, 650, 650, 711, 711]}, "(0, 0, ζ)": {"ζ = 0": [0, 0, 0, 42, 54, 57, 66, 79, 79, 83, 87, 95, 110, 112, 113, 118, 118, 128, 132, 132, 135, 135, 137, 139, 145, 149, 163, 170, 185, 196, 199, 202, 211, 214, 230, 237, 243, 250, 256, 260, 272, 285, 292, 294, 306, 308, 332, 340, 343, 347, 347, 350, 358, 366, 369, 375, 382, 384, 398, 402, 412, 416, 418, 423, 436, 437, 439, 440, 492, 500, 541, 547, 547, 554, 574, 576, 601, 608, 615, 619, 657, 658, 703, 705], "ζ = 1/4*": [14, 15, 32, 38, 43, 66, 69, 74, 81, 82, 84, 95, 111, 111, 112, 112, 119, 122, 132, 132, 135, 136, 140, 145, 145, 150, 164, 169, 187, 195, 199, 201, 211, 213, 231, 236, 244, 249, 257, 260, 275, 284, 292, 292, 307, 308, 333, 338, 344, 346, 348, 349, 361, 367, 368, 374, 382, 383, 399, 402, 412, 416, 419, 422, 436, 438, 439, 440, 493, 499, 541, 545, 550, 554, 574, 575, 602, 607, 616, 619, 657, 658, 703, 704], "ζ = 1/2": [27, 27, 30, 30, 60, 60, 74, 74, 76, 76, 88, 88, 109, 109, 112, 112, 120, 120, 133, 133, 134, 134, 142, 142, 150, 150, 167, 167, 191, 191, 200, 200, 212, 212, 233, 233, 247, 247, 259, 259, 280, 280, 291, 291, 308, 308, 336, 336, 345, 345, 348, 348, 365, 365, 371, 371, 382, 382, 400, 400, 414, 414, 421, 421, 438, 438, 438, 438, 496, 496, 543, 543, 552, 552, 575, 575, 604, 604, 618, 618, 657, 657, 704, 704]}}, "density_of_states": {"bin_width_cm-1": 40, "percent_of_modes": [0, 6, 12, 11, 6, 7, 5, 8, 7, 9, 7, 2, 2, 5, 4, 4, 4, 1, 0]}, "mean_frequency_cm-1": 303, "mean_frequency_by_element_cm-1": {"Ba": 101, "Al": 461, "F": 312}, "debye_temperature_of_the_mean_frequency_K": 582, "widest_gap_cm-1": 43, "branch_groups": [{"branches": 28, "range_cm-1": [0, 173], "kinetic_energy_percent": {"F": 53, "Ba": 41}}, {"branches": 12, "range_cm-1": [180, 261], "kinetic_energy_percent": {"F": 91}}, {"branches": 28, "range_cm-1": [272, 449], "kinetic_energy_percent": {"F": 90}}, {"branches": 16, "range_cm-1": [492, 734], "kinetic_energy_percent": {"F": 57, "Al": 43}}], "zero_point_energy_meV_per_atom": 56.4, "vibrational_free_energy_meV_per_atom": {"50 K": 56, "100 K": 54, "200 K": 42, "298 K": 22, "600 K": -78, "1000 K": -266}, "vibrational_entropy_J_per_K_mol_atoms": {"50 K": 2.0, "100 K": 6.7, "200 K": 15.9, "298 K": 23.4, "600 K": 38.9, "1000 K": 51.2}, "isochoric_heat_capacity_J_per_K_mol_atoms": {"50 K": 4.2, "100 K": 9.7, "200 K": 16.8, "298 K": 20.3, "600 K": 23.6, "1000 K": 24.4}, "isochoric_specific_heat_at_298_K_J_per_g_K": 0.548, "mean_on_site_force_constant_N_per_m": {"Ba": 102, "Al": 397, "F": 136}, "rms_displacement_along_one_axis_at_298_K_Å": {"Ba": 0.092, "Al": 0.083, "F": 0.111}, "rms_displacement_along_one_axis_at_0_K_Å": {"Ba": 0.038, "Al": 0.045, "F": 0.063}, "rms_displacement_by_axis_at_298_K_Å": {"Ba": {"a": 0.097, "b": 0.092, "c": 0.087}, "Al": {"a": 0.087, "b": 0.084, "c": 0.077}, "F": {"a": 0.115, "b": 0.113, "c": 0.105}}}, "structure": {"cell": {"a": 4.873, "b": 5.625, "c": 13.695}, "sites": [["Ba", "4a", 0.2272, 0.1592, 0.3422], ["Al", "4a", 0.1787, 0.1492, 0.0841], ["F", "4a", 0.0269, 0.8444, 0.4988], ["F", "4a", 0.0495, 0.8999, 0.0197], ["F", "4a", 0.1074, 0.6492, 0.3318], ["F", "4a", 0.15, 0.0484, 0.667], ["F", "4a", 0.2008, 0.5954, 0.6483]], "relaxed_in": "r²SCAN", "starting_structure": "a measured one from the Crystallography Open Database"}, "ground_state": {"method": "r²SCAN", "program": "dft", "energy_above_hull_meV_per_atom": 0, "magnetic_order": "none"}, "notes_on_the_results": {"notes": ["The zone's boundary is listed only where a wave doubles the cell. The softest mode there has 49% of its kinetic energy on Ba, 40% on F and 11% on Al."]}, "run_times": {"this_property": ["r²SCAN single point (28 atoms, 32 k-points): 36 s on 4 vCPUs (AMD EPYC).", "r²SCAN single point, 191 runs: from 8 s (28 atoms, 32 k-points) to 38 s (56 atoms, 16 k-points) on 16 vCPUs (AMD EPYC), summing to 67 min.", "r²SCAN single point, 84 runs (112 atoms): from 21 s (8 k-points) to 89 s (2×2×2 k-mesh) on 16 vCPUs, summing to 68 min.", "r²SCAN DFPT permittivity and Born charges with their ground state (28 atoms, 24 k-points, further k-points of its own for the field's response): 63 s on 4 vCPUs (Intel Xeon 6975P-C).", "phonopy, phonon spectrum and thermal properties from given force constants (28 atoms): 7 s on 4 vCPUs (AMD EPYC).", "phonopy, phonon density of states from given force constants (28 atoms): 3 s on 4 vCPUs (AMD EPYC).", "phonopy, phonon dispersion from given force constants (28 atoms): 3 s on 4 vCPUs (AMD EPYC).", "Together these used 36 vCPU-hours."]}}